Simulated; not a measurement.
{"formula": "K2MnF4", "space_group": "I4/mmm", "property": "surface energy and band edges", "of": {"face": "(1 0 1)", "termination": "half a plane of F, with K at 0.58 Å beneath it as cut"}, "method": {"name": "r²SCAN+U (U = 1.7 eV on Mn) on a slab, with HSE06 for the band edges that are marked so", "program": "dft", "known_error": "Magnets with a gap are untested, and on ten faces of other crystals ionisation energies were on average 0.8 eV too low in r²SCAN and 0.4 eV off in HSE06, and up to 1.7 and 1.1 too low. No slab in those tests had a U."}, "notes": ["The slab was started in the crystal's magnetic order, and no other was tried at the face.", "The band edges are the crystal's own, and leave out the face's states in the gap.", "The moments are sizes, for each element's outermost atoms, however deep those lie. Each is within a sphere whose radius is about 0.4 of its atom's shortest bond, so a change in that bond at the face changes the value by that alone.", "The cut leaves half of one plane on each side, and a face that ends in a whole plane can have very different values.", "The cut breaks 27.7 K–F (2.84 to 2.96 Å) and 3.5 Mn–F (2.09 Å) bonds per nm², for the two new faces together.", "With a U, the d or f electrons at a face may have several states, and no other was sought.", "The slab is bare and stoichiometric. A learned potential (PET-OMat) chose its cut and starting positions, from which r²SCAN+U relaxed it, with its middle held. A reconstruction may have been missed.", "The remaining notes are on the crystal's structure and ground state.", "In our tests on five chlorides and bromides, the gap in r²SCAN with a U was up to 1.5 eV too narrow. We have tested no fluoride, whose gap may be several eV too narrow.", "r²SCAN+U can choose the wrong magnetic order, or give one to a crystal that really has none."], "caution": "Some of these results are doubtful; see the notes after them.", "values": {"surface_energy_J_per_m2": 0.43, "ionisation_energy_eV": 4.43, "electron_affinity_eV": 0.62, "ionisation_energy_hse06_eV": 5.18, "electron_affinity_hse06_eV": 0.33, "gap_at_face_eV": 3.48, "empty_surface_states_below_conduction_bottom_eV": 0.33, "tensile_surface_stress_averaged_over_directions_N_per_m": -0.1, "outer_atoms_move_out_from_slab_middle_A": {"F": -0.09}, "moment_within_spheres_of_topmost_atoms_μB": {"Mn": 4.13}, "their_moment_within_spheres_in_the_crystal_μB": {"Mn": 4.22}}, "structure": {"cell": {"a": 4.176, "c": 13.204}, "sites": [["K", "4e", 0, 0, 0.3546], ["Mn", "2a", 0, 0, 0], ["F", "4c", 0, 0.5, 0], ["F", "4e", 0, 0, 0.1597]], "relaxed_in": "r²SCAN+U (U = 1.7 eV on Mn)", "starting_structure": "a calculated one from the Materials Project", "slab": {"atoms": 70, "thickness_A": 19.9, "surface_cell": {"a": 7.23, "b": 8.35, "gamma": 73.2}}}, "ground_state": {"method": "r²SCAN+U", "program": "dft", "energy_above_hull_meV_per_atom": 1, "magnetic_order": "antiferromagnetic"}, "notes_on_the_results": {"notes": ["The lowest of the face's empty states lies only 0.95 eV under the vacuum level, and so may reach well outside the face.", "The remaining notes are on the crystal's structure and ground state.", "Learned potentials relaxed some other structures of this formula and put them higher, and DFT didn't calculate them, so one may still be lower."]}, "run_times": {"this_property": ["The learned potential PET-OMat, first guess at the structure, which DFT may not use (14 atoms): 10 s on 4 vCPUs (AMD EPYC).", "The learned potential PET-OMat, screening and relaxations of candidate slabs, 4 runs: from 87 s (at most 96 atoms, 1 face) to 6.9 min (at most 96 atoms, 12 faces) on 16 vCPUs (AMD EPYC), summing to 14 min.", "r²SCAN+U relaxation in a fixed cell, 6 runs (spin-polarised, cell with vacuum): from 14 s (28 atoms, 9 k-points, 3 steps) to 64 s (70 atoms, 6 k-points, 5 steps) on 16 vCPUs (AMD EPYC), summing to 3.7 min.", "r²SCAN+U single point, 8 runs (spin-polarised, cell with vacuum): from 16 s (28 atoms, 16 k-points) to 55 s (70 atoms, 9 k-points) on 16 vCPUs (AMD EPYC), summing to 4.1 min.", "r²SCAN+U single point, 4 runs (spin-polarised): from 15 s (14 atoms, 4×4×4 k-mesh) to 24 s (28 atoms, 9 k-points, cell with vacuum) on 4 vCPUs (AMD EPYC), summing to 75 s.", "r²SCAN+U single point with band energies, 3 runs (spin-polarised, cell with vacuum): from 58 s (42 atoms, 16 k-points, bands at 28 k-points) to 2.3 min (70 atoms, 9 k-points, bands at 20 k-points) on 16 vCPUs (AMD EPYC), summing to 5.3 min.", "r²SCAN+U single point with band energies (14 atoms, 36 k-points, bands at 1 k-point, spin-polarised): 11 s on 4 vCPUs (AMD EPYC).", "HSE06 single point with band energies (14 atoms, 36 k-points, bands at 2 k-points, spin-polarised): 23 s on 16 vCPUs (AMD EPYC).", "HSE06 single point, 3 runs (spin-polarised, cell with vacuum): from 72 s (28 atoms, 9 k-points) to 1.8 min (42 atoms, 4 k-points) on 16 vCPUs (AMD EPYC), summing to 4.3 min.", "Together these used 8.5 vCPU-hours.", "These runs were for 3 cuts of its faces together."]}}